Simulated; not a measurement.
{"formula": "SrSiO3", "space_group": "P2_1/c", "property": "spin–orbit splittings at the band edges", "method": {"name": "r²SCAN with spin–orbit coupling", "program": "dft", "known_error": "In our tests on 11 semiconductors with no atom heavier than tellurium, r²SCAN's split-off energies were typically 5% under the measured ones (in Carrier and Wei, arXiv:cond-mat/0403409), while its gaps are usually too narrow, and its spin splittings have had only one test against measurement (Sakano et al., arXiv:1205.3005)."}, "notes": ["The bands, and so the gap, were made self-consistent with spin–orbit coupling, with no atom moved.", "The crystal has an inversion, which with time reversal keeps every level twofold, so no band's spins are split.", "Coordinates of k are in the reciprocal axes of the conventional cell.", "The remaining notes are on the crystal's structure and ground state.", "The measured crystal that matches it was made under high pressure, and may be only metastable at normal pressure.", "A real form can lie above another if it is made at high pressure or temperature. DFT can also misrank two forms, as r²SCAN puts rutile above anatase, and hcp Co above bcc.", "The gap in r²SCAN is typically 20 to 30% too narrow, by our tests."], "caution": "The crystal's structure or ground state is in some doubt; see the notes after the results.", "values": {"r²SCAN_gap_without_the_coupling_eV": 5.48, "r²SCAN_gap_with_the_coupling_eV": 5.48, "valence_top_at": "zone-boundary point k = (0.5, 0, 0)", "conduction_bottom_at": "Γ", "valence_spin_splitting_meV": 0, "valence_spin_splitting_coefficient_α_eV_Å": 0, "conduction_spin_splitting_meV": 0, "conduction_spin_splitting_coefficient_α_eV_Å": 0}, "structure": {"cell": {"a": 7.476, "b": 6.079, "c": 13.487, "beta": 117}, "sites": [["Sr", "4e", 0.2151, 0.0994, 0.1256], ["Sr", "4e", 0.2564, 0.5906, 0.3403], ["Si", "4e", 0.1585, 0.0879, 0.4081], ["Si", "4e", 0.4504, 0.6498, 0.1182], ["O", "4e", 0.012, 0.6163, 0.8528], ["O", "4e", 0.0564, 0.1761, 0.8996], ["O", "4e", 0.3073, 0.0894, 0.3442], ["O", "4e", 0.3176, 0.0595, 0.5422], ["O", "4e", 0.3978, 0.6291, 0.547], ["O", "4e", 0.4334, 0.6741, 0.2312]], "relaxed_in": "r²SCAN", "starting_structure": "a measured one from the Crystallography Open Database"}, "ground_state": {"method": "r²SCAN", "program": "dft", "energy_above_hull_meV_per_atom": 26, "magnetic_order": "none"}, "notes_on_the_results": {"notes": ["Without the coupling, neither edge is a threefold level that lies clear of the other bands, so no split-off energy is given.", "The remaining notes are on the crystal's structure and ground state.", "The crystal lies 26 meV per atom above another structure of this formula, a measured one (COD 2006166) in space group C2/c."]}, "run_times": {"this_property": ["r²SCAN+SOC single point with band energies (40 atoms, 18 k-points, with a search for the band edges): 38 min on 16 vCPUs (Intel Xeon)."]}}